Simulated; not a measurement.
{"formula": "Ag4HgGe2S7", "space_group": "Cc", "property": "point defect", "of": {"defect": "Tb on Hg's site"}, "method": {"name": "r²SCAN supercell at one k-point, searched from several starting structures in PBEsol, corrected for its size, and set against HSE06's band edges, with the 4f electrons of Tb held in the core, as many as Tb³⁺ has", "program": "VASP 6.6.1, with our DFT code for the band edges and the permittivity, and pydefect 0.10.1 for the correction", "known_error": "This sort of defect wasn't checked systematically, but donors' levels deeper than 0.1 eV were 0.4 eV from measured ones on average, and anion vacancies' 0.6 eV; any level at which the 4f shell of Tb gains or loses an electron is missing, and so is any charge that needs one; formation energies were 0.5 eV off for Schottky and Frenkel pairs, nearly all in halides, and a like calculation of neutral oxygen vacancies was 0.8 eV off."}, "notes": ["Charges from +1 to −1 were calculated, in a supercell of 84 atoms whose images lie 10.6 Å apart. There, at one mean-value k-point, away from Γ, VASP relaxed ten defect structures with PBEsol, and then, with r²SCAN, the best at each charge that the defect held. A relaxation stops, often at its first step in the second functional, once it is predicted to gain under 4 meV more in the first or 8 meV in the second, and that gain is counted. One that runs out of steps may have up to 50 meV left. The size correction (after Kumagai and Oba) uses a static permittivity of 11.6 to 14.5 by axis.", "The 4f electrons of Tb are held in the core, so any band edge, level or trapping that they would bring is left out.", "Only the nearest neighbours are listed, so longer bonds may be left out.", "The remaining notes are on the crystal's structure and ground state.", "r²SCAN puts Cu's and Ag's filled d levels too high, so such a compound's gap is typically 0.6 to 1.1 eV too narrow, and can close."], "values": {"host_band_gap_eV": 1.62, "stable_charges": [1, 0], "transition_levels": [{"charges": "+1/0", "above_valence_band_eV": 1.61, "below_conduction_band_eV": 0.01, "kind": "shallow donor"}], "formation_energy_with_fermi_level_at_valence_band_top_eV": {"+1": -0.18, "0": 1.43, "-1": 3.1}, "formation_energy_with_fermi_level_in_mid_gap_eV": 0.63, "growth_for_these_energies": {"favours_the_defect": "most", "chemical_potentials_from_elements_at_0_K_eV": {"Tb": -5.15, "Hg": 0.0}, "in_equilibrium_with": ["elemental Ag", "elemental Hg", "solid Ag₂GeS₃ from our own calculations", "solid Tb₃AgGeS₇ (structure by analogy)"]}}, "structure": {"cell": {"a": 17.621, "b": 6.818, "c": 10.585, "beta": 92.79}, "sites": [["Ag", "4a", 0, 0.1067, 0], ["Ag", "4a", 0.0644, 0.2815, 0.3645], ["Ag", "4a", 0.2144, 0.3136, 0.0716], ["Ag", "4a", 0.2775, 0.1711, 0.4555], ["Hg", "4a", 0.4293, 0.1648, 0.186], ["Ge", "4a", 0.1385, 0.179, 0.7119], ["Ge", "4a", 0.3487, 0.3291, 0.7844], ["S", "4a", 0.0495, 0.3299, 0.8215], ["S", "4a", 0.1074, 0.1254, 0.1683], ["S", "4a", 0.1638, 0.3384, 0.5404], ["S", "4a", 0.2439, 0.1703, 0.8556], ["S", "4a", 0.3147, 0.3594, 0.2522], ["S", "4a", 0.3902, 0.1855, 0.6122], ["S", "4a", 0.4342, 0.2882, 0.9418]], "relaxed_in": "r²SCAN", "starting_structure": "a calculated one from the Materials Project"}, "ground_state": {"method": "r²SCAN", "program": "our DFT code", "energy_above_hull_meV_per_atom": 3, "magnetic_order": "none"}, "notes_on_the_results": {"notes": ["Aligned by the mean electrostatic potential, HSE06's valence-band top lies 0.49 eV below r²SCAN's, and its conduction-band bottom 0.21 eV above r²SCAN's, whose gap is 0.92 eV with the supercell's settings. These values leave out spin–orbit coupling, which hardly changes the ground state's gap. Unless it is said below, a deep level stays put while those edges move, so its depth changes by that edge's shift.", "The level (+1/0) is shallow: no deeper state of its electron was found by a search that began in PBEsol, and a hydrogen-like model with a calculated band mass of 0.18 free-electron masses binds it by roughly 0.014 eV. No negative state was found to be stable in the gap (though the crossing (+1/−1) lies only 0.02 eV inside the conduction band).", "At a charge of +1, it has 4 S at 2.65 Å, where Hg had 4 S at 2.50 to 2.72 Å.", "At a charge of −1 it or the atoms near it can rearrange, but the best such structure that was found misses being stable by 0.05 eV where it comes nearest: it has 4 S at 2.55 to 2.73 Å, where Hg had 4 S at 2.50 to 2.72 Å, and lies 0.8 Å off the site, and one S atom has moved 1.0 Å towards the defect's site.", "These energies put the crystal 3 meV per atom above its competing phases of other formulas, which is within the functional's error, so it is taken as level with them, which narrows the chemical potentials' range or fixes them.", "With the Fermi level less than 0.18 eV above the valence-band top its energy is below zero, so it would form until it had pushed the Fermi level back."]}, "run_times": {"this_property": ["Our DFT code, HSE06 single point with band energies (28 atoms, 30 k-points, bands at 3 k-points): 9.1 min on 32 vCPUs (AMD EPYC).", "Our DFT code, r²SCAN single point with band energies (28 atoms, 30 k-points, bands at 4 k-points): 18 s on 16 vCPUs (AMD EPYC).", "Our DFT code, r²SCAN DFPT Γ-point phonons, permittivity and Born charges with their ground state (28 atoms, 45 k-points, 144-point k-mesh for the density and further k-points of its own for the field's response): 14 min on 16 vCPUs (AMD EPYC).", "Our DFT code, r²SCAN DFPT Γ-point phonons with their ground state (28 atoms, 162 k-points): 23 min on 16 vCPUs (AMD EPYC).", "pydefect, finite-size charge corrections, 12 runs: 2 to 5 s each on 4 vCPUs (AMD EPYC), summing to 32 s.", "Its runs, timed or not, include those on the perfect crystal, and any on an element, but not those behind its hull of competing phases."]}}